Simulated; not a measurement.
{"formula": "Zn2(PO4)(OH)", "space_group": "P-1", "property": "Seebeck coefficient against doping and temperature", "of": {"carriers": "holes"}, "method": {"name": "Boltzmann equation at a constant relaxation time, on r²SCAN's bands with spin–orbit coupling", "program": "The DFT code and BoltzTraP2 26.3.1", "known_error": "In our only tests with gaps over 1 eV in r²SCAN, on three oxides and TiCoSb, whose gaps reach 2.2 eV, it fell short of all 14 measured coefficients, typically by a third."}, "notes": ["BoltzTraP2 interpolated the bands from 373 k-points that symmetry leaves distinct, and misses further points near the edges by about 1 meV.", "Each mass is that of one parabolic band with as many holes and the same conductivity or Seebeck coefficient.", "The values without an axis are for grains of all orientations side by side. In so low a symmetry the axes are the conductivity's principal ones, which are found anew at each doping and temperature.", "While one sign of carrier conducts, the coefficient depends on how the relaxation time changes with energy, and not on its length. The second set of values has scattering in proportion to the density of states, which in doped crystals missed measurements by more, nearly always falling short, and sometimes had the wrong sign.", "Doping only moves the Fermi level in the static crystal's bands, which is crude at 10²¹ per cm³. Phonon drag and polarons are left out, and whether the crystal can be so doped or so heated isn't calculated.", "The remaining notes are on the crystal's structure and ground state.", "The gap in r²SCAN is typically 20 to 30% too narrow, by our tests."], "caution": "Some of these results are doubtful; see the notes after them.", "values": {"net_doping_per_cm3": [1e+18, 1e+19, 1e+20, 1e+21], "seebeck_coefficient_microvolt_per_K": {"300 K": [727, 528, 331, 143], "600 K": [787, 588, 390, 192], "900 K": [816, 618, 420, 220]}, "seebeck_coefficient_with_scattering_by_density_of_states_microvolt_per_K": {"300 K": [681, 483, 287, 113], "600 K": [763, 564, 367, 175], "900 K": [798, 599, 401, 204]}, "seebeck_coefficient_by_axis_microvolt_per_K": {"best conducting": {"300 K": [725, 527, 329, 138], "600 K": [778, 580, 381, 182], "900 K": [805, 606, 408, 208]}, "second": {"300 K": [729, 531, 334, 153], "600 K": [796, 598, 400, 202], "900 K": [823, 625, 426, 227]}, "third": {"300 K": [730, 531, 334, 147], "600 K": [812, 614, 416, 224], "900 K": [862, 664, 466, 271]}}, "conductivity_over_relaxation_time_1e18_per_ohm_m_s": {"300 K": [0.0076, 0.075, 0.75, 7.1], "600 K": [0.0062, 0.062, 0.62, 5.8], "900 K": [0.0051, 0.051, 0.51, 4.8]}, "conductivity_over_relaxation_time_by_axis_1e18_per_ohm_m_s": {"best conducting": {"300 K": [0.014, 0.14, 1.4, 13], "600 K": [0.011, 0.11, 1.1, 10], "900 K": [0.0085, 0.085, 0.84, 7.8]}, "second": {"300 K": [0.0073, 0.073, 0.72, 6.9], "600 K": [0.0064, 0.064, 0.63, 6.1], "900 K": [0.0054, 0.054, 0.54, 5.2]}, "third": {"300 K": [0.0015, 0.015, 0.15, 1.4], "600 K": [0.0014, 0.014, 0.14, 1.3], "900 K": [0.0013, 0.013, 0.13, 1.3]}}, "fermi_level_below_the_valence_band_top_eV": {"300 K": [-0.16, -0.1, -0.04, 0.04], "600 K": [-0.37, -0.25, -0.13, 0.0], "900 K": [-0.6, -0.42, -0.24, -0.05]}, "conductivity_mass_in_electron_masses": {"300 K": [3.7, 3.7, 3.8, 4.0], "600 K": [4.5, 4.5, 4.6, 4.8], "900 K": [5.5, 5.5, 5.6, 5.9]}, "seebeck_mass_in_electron_masses": {"300 K": [6.1, 6.1, 6.1, 5.7], "600 K": [4.9, 4.8, 4.8, 4.5], "900 K": [4.1, 4.1, 4.0, 3.8]}, "highest_power_factor_over_relaxation_time_1e10_W_per_m_K2_s": {"300 K": 15, "600 K": 21, "900 K": 23}, "doping_at_that_power_factor_per_cm3": {"300 K": 8e+20, "600 K": 1e+21, "900 K": 1e+21}, "seebeck_coefficient_at_that_power_factor_microvolt_per_K": {"300 K": 164, "600 K": 192, "900 K": 220}, "gap_of_these_bands_eV": 4.01}, "structure": {"cell": {"a": 5.539, "b": 5.688, "c": 6.482, "alpha": 77.25, "beta": 77.39, "gamma": 87.05}, "sites": [["Zn", "2i", 0.0276, 0.2371, 0.3101], ["Zn", "2i", 0.3863, 0.7486, 0.0075], ["H", "2i", 0.433, 0.4037, 0.3235], ["P", "2i", 0.1634, 0.2512, 0.7753], ["O", "2i", 0.031, 0.7479, 0.0128], ["O", "2i", 0.0577, 0.1134, 0.6341], ["O", "2i", 0.2246, 0.5098, 0.6499], ["O", "2i", 0.36, 0.3876, 0.2039], ["O", "2i", 0.3997, 0.1208, 0.834]], "relaxed_in": "r²SCAN", "starting_structure": "a measured one from the Crystallography Open Database"}, "ground_state": {"method": "r²SCAN", "program": "dft", "energy_above_hull_meV_per_atom": 0, "magnetic_order": "none"}, "notes_on_the_results": {"notes": ["The bands have a gap of 4.01 eV, against a gap of 4.01 eV without spin–orbit coupling.", "Within 0.3 eV of their top, the valence bands have maxima at the zone-boundary point k = (0.5, 0, 0.5) (one valley), at Γ (one valley, 0.22 eV lower) and at the zone-boundary point k = (0.5, 0, 0) (one valley, 0.30 eV lower). Here k is in the reciprocal axes of the conventional cell. Valleys with a barrier of under 15 meV between them count as one.", "The highest power factor is sought among the dopings of 10¹⁷ to 10²¹ per cm³ that give the coefficient the carriers' own sign, and leave the Fermi level within 0.5 eV of the gap. At 600 and 900 K it is still rising at one of those limits."]}, "run_times": {"this_property": ["r²SCAN+SOC single point with band energies, 3 runs (18 atoms, 48 k-points): from 21 s (bands at 53 k-points) to 62 s (bands at 251 k-points) on 16 vCPUs (AMD EPYC), summing to 1.9 min.", "BoltzTraP2, band interpolation and Boltzmann transport (18 atoms, 10 bands, 373 irreducible k-points): 10 s on 4 vCPUs (AMD EPYC).", "BoltzTraP2, band interpolation and search for valleys (18 atoms, 10 bands, 373 irreducible k-points): 5 s on 4 vCPUs (AMD EPYC).", "Together these used 31 vCPU-minutes."]}}